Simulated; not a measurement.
{"formula": "KSiH3", "space_group": "Pnma", "property": "infrared spectrum", "method": {"name": "r²SCAN, from the harmonic vibrations at Γ and the Born charges", "program": "dft", "known_error": "In our tests of r²SCAN on 200 measured infrared and Raman lines of 41 crystals, half of the frequencies were within 1.6% and nine in ten within 7%, soft ones worst, but no intensity was compared with a measurement."}, "notes": ["By symmetry, the optical modes are 9Ag + 6B1g + 9B2g + 6B3g, seen in Raman spectra alone; 8B1u + 5B2u + 8B3u, seen in infrared spectra alone; and 6Au, seen in neither.", "Only a few kinds of bond are examined in naming a mode's motion, so it may also stretch others.", "The lines are at their harmonic, transverse frequencies. Stability away from Γ wasn't calculated. Intensities are areas, averaged over directions and for a mole of the formula as it's written. A relative one has the largest as 100, and is null where symmetry forbids the line. Brackets give the direction of the field that is absorbed. Only the main shares of the kinetic energy are given.", "The remaining notes are on the crystal's structure and ground state.", "The gap in r²SCAN is typically 20 to 30% too narrow, by our tests."], "structure": {"cell": {"a": 8.761, "b": 5.343, "c": 6.832}, "sites": [["K", "4c", 0.188, 0.25, 0.1529], ["Si", "4c", 0.0463, 0.25, 0.6533], ["H", "4c", 0.3745, 0.25, 0.8051], ["H", "8d", 0.0794, 0.0408, 0.8033]], "relaxed_in": "r²SCAN", "starting_structure": "a measured one from the Crystallography Open Database"}, "values": {"infrared_active_lines": 21, "strongest_line_cm-1": 1866, "its_intensity_km_per_mol": 1466, "total_intensity_km_per_mol": 4085, "highest_polar_longitudinal_frequency_cm-1": 2000, "lines": [{"frequency_cm-1": 75, "symmetry": "Ag", "relative_intensity": null, "raman_active": true, "kinetic_energy": "K 80%, Si 17%"}, {"frequency_cm-1": 78, "symmetry": "B1g", "relative_intensity": null, "raman_active": true, "kinetic_energy": "K 67%, Si 31%"}, {"frequency_cm-1": 79, "symmetry": "B3u (∥ a)", "relative_intensity": 0, "raman_active": false, "kinetic_energy": "K 48%, Si 48%"}, {"frequency_cm-1": 83, "symmetry": "Ag", "relative_intensity": null, "raman_active": true, "kinetic_energy": "K 91%"}, {"frequency_cm-1": 93, "symmetry": "B3g", "relative_intensity": null, "raman_active": true, "kinetic_energy": "K 100%"}, {"frequency_cm-1": 94, "symmetry": "B2g", "relative_intensity": null, "raman_active": true, "kinetic_energy": "K 73%, Si 25%"}, {"frequency_cm-1": 100, "symmetry": "Au", "relative_intensity": null, "raman_active": false, "kinetic_energy": "K 93%"}, {"frequency_cm-1": 102, "symmetry": "B1u (∥ c)", "relative_intensity": 0, "raman_active": false, "kinetic_energy": "K 96%"}, {"frequency_cm-1": 109, "symmetry": "Au", "relative_intensity": null, "raman_active": false, "kinetic_energy": "Si 87%", "motion": "shifts SiH₃ groups"}, {"frequency_cm-1": 125, "symmetry": "B3u (∥ a)", "relative_intensity": 4, "raman_active": false, "kinetic_energy": "Si 53%, K 43%"}, {"frequency_cm-1": 126, "symmetry": "B2g", "relative_intensity": null, "raman_active": true, "kinetic_energy": "K 86%"}, {"frequency_cm-1": 131, "symmetry": "B2u (∥ b)", "relative_intensity": 5, "raman_active": false, "kinetic_energy": "Si 53%, K 43%"}, {"frequency_cm-1": 135, "symmetry": "B3g", "relative_intensity": null, "raman_active": true, "kinetic_energy": "Si 94%", "motion": "shifts SiH₃ groups"}, {"frequency_cm-1": 135, "symmetry": "B1u (∥ c)", "relative_intensity": 1, "raman_active": false, "kinetic_energy": "Si 75%, K 21%", "motion": "shifts SiH₃ groups"}, {"frequency_cm-1": 137, "symmetry": "Ag", "relative_intensity": null, "raman_active": true, "kinetic_energy": "Si 80%", "motion": "shifts SiH₃ groups"}, {"frequency_cm-1": 141, "symmetry": "B3u (∥ a)", "relative_intensity": 0, "raman_active": false, "kinetic_energy": "K 51%, Si 44%"}, {"frequency_cm-1": 147, "symmetry": "B1u (∥ c)", "relative_intensity": 3, "raman_active": false, "kinetic_energy": "Si 67%, K 27%", "motion": "shifts SiH₃ groups"}, {"frequency_cm-1": 147, "symmetry": "B1g", "relative_intensity": null, "raman_active": true, "kinetic_energy": "Si 64%, K 33%", "motion": "shifts SiH₃ groups"}, {"frequency_cm-1": 164, "symmetry": "B2g", "relative_intensity": null, "raman_active": true, "kinetic_energy": "Si 71%, K 24%", "motion": "shifts SiH₃ groups"}, {"frequency_cm-1": 170, "symmetry": "B2g", "relative_intensity": null, "raman_active": true, "kinetic_energy": "Si 77%, K 17%", "motion": "shifts SiH₃ groups"}, {"frequency_cm-1": 173, "symmetry": "Ag", "relative_intensity": null, "raman_active": true, "kinetic_energy": "Si 79%", "motion": "shifts SiH₃ groups"}, {"frequency_cm-1": 344, "symmetry": "B3u (∥ a)", "relative_intensity": 1, "raman_active": false, "kinetic_energy": "H 97%", "motion": "turns SiH₃ groups"}, {"frequency_cm-1": 379, "symmetry": "Ag", "relative_intensity": null, "raman_active": true, "kinetic_energy": "H 97%", "motion": "turns SiH₃ groups"}, {"frequency_cm-1": 382, "symmetry": "B1u (∥ c)", "relative_intensity": 0, "raman_active": false, "kinetic_energy": "H 99%", "motion": "turns SiH₃ groups"}, {"frequency_cm-1": 413, "symmetry": "B3g", "relative_intensity": null, "raman_active": true, "kinetic_energy": "H 100%", "motion": "turns SiH₃ groups"}, {"frequency_cm-1": 422, "symmetry": "B2g", "relative_intensity": null, "raman_active": true, "kinetic_energy": "H 99%", "motion": "turns SiH₃ groups"}, {"frequency_cm-1": 422, "symmetry": "Au", "relative_intensity": null, "raman_active": false, "kinetic_energy": "H 99%", "motion": "turns SiH₃ groups"}, {"frequency_cm-1": 431, "symmetry": "B2u (∥ b)", "relative_intensity": 0, "raman_active": false, "kinetic_energy": "H 98%", "motion": "turns SiH₃ groups"}, {"frequency_cm-1": 439, "symmetry": "B1g", "relative_intensity": null, "raman_active": true, "kinetic_energy": "H 99%", "motion": "turns SiH₃ groups"}, {"frequency_cm-1": 453, "symmetry": "Au", "relative_intensity": null, "raman_active": false, "kinetic_energy": "H 100%", "motion": "turns SiH₃ groups"}, {"frequency_cm-1": 481, "symmetry": "B3g", "relative_intensity": null, "raman_active": true, "kinetic_energy": "H 99%", "motion": "turns SiH₃ groups"}, {"frequency_cm-1": 482, "symmetry": "B2u (∥ b)", "relative_intensity": 0, "raman_active": false, "kinetic_energy": "H 100%", "motion": "turns SiH₃ groups"}, {"frequency_cm-1": 490, "symmetry": "B1g", "relative_intensity": null, "raman_active": true, "kinetic_energy": "H 99%", "motion": "turns SiH₃ groups"}, {"frequency_cm-1": 919, "symmetry": "B1u (∥ c)", "relative_intensity": 23, "raman_active": false, "kinetic_energy": "H 93%", "motion": "bends SiH₃ groups"}, {"frequency_cm-1": 921, "symmetry": "Ag", "relative_intensity": null, "raman_active": true, "kinetic_energy": "H 94%", "motion": "bends SiH₃ groups"}, {"frequency_cm-1": 927, "symmetry": "B2g", "relative_intensity": null, "raman_active": true, "kinetic_energy": "H 94%", "motion": "bends SiH₃ groups"}, {"frequency_cm-1": 928, "symmetry": "B3u (∥ a)", "relative_intensity": 2, "raman_active": false, "kinetic_energy": "H 93%", "motion": "bends SiH₃ groups"}, {"frequency_cm-1": 978, "symmetry": "B2u (∥ b)", "relative_intensity": 18, "raman_active": false, "kinetic_energy": "H 98%", "motion": "bends SiH₃ groups"}, {"frequency_cm-1": 981, "symmetry": "Au", "relative_intensity": null, "raman_active": false, "kinetic_energy": "H 98%", "motion": "bends SiH₃ groups"}, {"frequency_cm-1": 987, "symmetry": "B3u (∥ a)", "relative_intensity": 9, "raman_active": false, "kinetic_energy": "H 98%", "motion": "bends SiH₃ groups"}, {"frequency_cm-1": 992, "symmetry": "B1g", "relative_intensity": null, "raman_active": true, "kinetic_energy": "H 99%", "motion": "bends SiH₃ groups"}, {"frequency_cm-1": 995, "symmetry": "B3g", "relative_intensity": null, "raman_active": true, "kinetic_energy": "H 99%", "motion": "bends SiH₃ groups"}, {"frequency_cm-1": 999, "symmetry": "B1u (∥ c)", "relative_intensity": 2, "raman_active": false, "kinetic_energy": "H 98%", "motion": "bends SiH₃ groups"}, {"frequency_cm-1": 1004, "symmetry": "Ag", "relative_intensity": null, "raman_active": true, "kinetic_energy": "H 98%", "motion": "bends SiH₃ groups"}, {"frequency_cm-1": 1008, "symmetry": "B2g", "relative_intensity": null, "raman_active": true, "kinetic_energy": "H 99%", "motion": "bends SiH₃ groups"}, {"frequency_cm-1": 1866, "symmetry": "B2u (∥ b)", "relative_intensity": 100, "raman_active": false, "kinetic_energy": "H 96%", "motion": "stretches Si–H antisymmetrically"}, {"frequency_cm-1": 1869, "symmetry": "Au", "relative_intensity": null, "raman_active": false, "kinetic_energy": "H 96%", "motion": "stretches Si–H antisymmetrically"}, {"frequency_cm-1": 1893, "symmetry": "B3u (∥ a)", "relative_intensity": 22, "raman_active": false, "kinetic_energy": "H 97%", "motion": "stretches Si–H"}, {"frequency_cm-1": 1895, "symmetry": "B1u (∥ c)", "relative_intensity": 53, "raman_active": false, "kinetic_energy": "H 97%", "motion": "stretches Si–H"}, {"frequency_cm-1": 1897, "symmetry": "B3g", "relative_intensity": null, "raman_active": true, "kinetic_energy": "H 97%", "motion": "stretches Si–H antisymmetrically"}, {"frequency_cm-1": 1897, "symmetry": "B1g", "relative_intensity": null, "raman_active": true, "kinetic_energy": "H 97%", "motion": "stretches Si–H antisymmetrically"}, {"frequency_cm-1": 1914, "symmetry": "Ag", "relative_intensity": null, "raman_active": true, "kinetic_energy": "H 97%", "motion": "stretches Si–H"}, {"frequency_cm-1": 1928, "symmetry": "B2g", "relative_intensity": null, "raman_active": true, "kinetic_energy": "H 97%", "motion": "stretches Si–H"}, {"frequency_cm-1": 1949, "symmetry": "Ag", "relative_intensity": null, "raman_active": true, "kinetic_energy": "H 97%", "motion": "stretches Si–H"}, {"frequency_cm-1": 1954, "symmetry": "B3u (∥ a)", "relative_intensity": 34, "raman_active": false, "kinetic_energy": "H 97%", "motion": "stretches Si–H"}, {"frequency_cm-1": 1986, "symmetry": "B2g", "relative_intensity": null, "raman_active": true, "kinetic_energy": "H 97%", "motion": "stretches Si–H"}, {"frequency_cm-1": 2000, "symmetry": "B1u (∥ c)", "relative_intensity": 0, "raman_active": false, "kinetic_energy": "H 97%", "motion": "stretches Si–H"}]}, "ground_state": {"method": "r²SCAN", "program": "dft", "energy_above_hull_meV_per_atom": 40, "magnetic_order": "none"}, "notes_on_the_results": {"notes": ["The Born charges, as means over directions and each element's atoms, are 1.18 for K, 0.45 for Si and −0.54 for H. A line's dipole needn't follow from the mean Born charges, since their principal values run from −1.14 to −0.21 for H."]}, "run_times": {"this_property": ["r²SCAN DFPT Γ-point phonons, permittivity and Born charges with their ground state (20 atoms, 54 k-points, further k-points of its own for the field's response): 29 s on 16 vCPUs (AMD EPYC)."]}}